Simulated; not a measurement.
{"formula": "Au2InSn", "space_group": "Pmmn", "property": "electric field gradients and quadrupole couplings", "method": {"name": "r²SCAN", "program": "dft", "known_error": "These runs use's own PAW data, which differ from the ground state's."}, "notes": ["The gradients are for atoms at rest. Vzz is the tensor's principal value of largest size. A coupling is the size of eQVzz/h, for the isotope's tabulated quadrupole moment Q (Stone, IAEA, INDC(NDS)-0833, 2021).", "Spin–orbit coupling is left out, which can move the gradients at and beside Au, In and Sn. In our tests it moved some heavy elements' by next to nothing, and Bi's in Bi₂Se₃ by over half."], "caution": "Some of these results are doubtful; see the notes after them.", "values": {"sites": {"Au": {"Vzz_1e21_V_per_m2": -14.8, "asymmetry": 0.11, "Vzz_axis": "along b (towards a neighbouring Au)", "isotope": "197Au", "quadrupole_coupling_size_MHz": 195, "highest_NQR_line_MHz": 97.9}, "In": {"Vzz_1e21_V_per_m2": 2.55, "asymmetry": 0.56, "isotope": "115In", "quadrupole_coupling_size_MHz": 47.6, "highest_NQR_line_MHz": 7.72}, "Sn": {"Vzz_1e21_V_per_m2": 1.5, "asymmetry": 0.82}}}, "structure": {"origin_choice": 2, "cell": {"a": 4.337, "b": 5.628, "c": 7.375}, "sites": [["Au", "4e", 0.25, 0.5017, 0.2493], ["In", "2a", 0.25, 0.25, 0.584], ["Sn", "2b", 0.25, 0.75, 0.9104]], "relaxed_in": "r²SCAN", "starting_structure": "a calculated one from the Alexandria database"}, "ground_state": {"method": "r²SCAN", "program": "dft", "energy_above_hull_meV_per_atom": 0, "magnetic_order": "none"}, "notes_on_the_results": {"notes": ["Among the atoms of Au, Vzz lies along 2 different directions.", "By Löwdin's projections in the DFT code, Au's d orbitals hold 9.62 electrons, and dxy + dx²−y² − (dxz + dyz)/2 − dz² is 0.00, with z along the axis of Vzz. These counts move charge from anions to cations, so they compare only between sites with like neighbours, and to about 0.03 electron. A positive imbalance makes Vzz more positive, but uneven p orbitals, which aren't counted, often outweigh it.", "The gradient at Au is less sure than the known error says. Those of linear gold(I) were 11 to 38% too small, and those of square-planar gold(III) up to 1.9 mm/s off, most of all where the measured one is near zero.", "At In and Sn, a coarser mesh of k-points may change the gradient by up to a quarter, or by 0.04 × 10²¹ V/m² where it is small.", "Where the asymmetry is near 1, Vzz's sign and axis say little.", "The remaining notes are on the crystal's structure and ground state.", "The crystal's relaxation began in space group P2_1/m with 8 atoms in the primitive cell, and ended within 0.03 Å of the higher symmetry of space group Pmmn."]}, "run_times": {"this_property": ["r²SCAN single point with electric field gradients (8 atoms, 2,160 k-points): 29 s on 16 vCPUs (Intel Xeon).", "r²SCAN single point with electric field gradients on a coarser k-mesh as a check (8 atoms, 1,056 k-points): 85 s on 4 vCPUs (Intel Xeon).", "r²SCAN single point (8 atoms, 480 k-points): 15 s on 16 vCPUs (AMD EPYC).", "Together these used 17 vCPU-minutes."]}}